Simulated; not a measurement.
{"formula": "SrSiO3", "space_group": "C2/c", "property": "point defect", "of": {"defect": "F on O's site", "site": ["O", "8f", 0.2224, 0.4059, 0.3846]}, "method": {"name": "HSE06 supercell at one k-point, with the atoms held where r²SCAN left them after a search in PBEsol, and corrected for its size", "program": "VASP 6.6.1, with our DFT code for the band gap and the permittivities, and pydefect 0.10.1 for the correction", "known_error": "Twenty donors' levels were 0.13 eV from measured ones on average, but the eight deeper than 0.1 eV were 0.3 off and the worst 1.2."}, "notes": ["Charges from +1 to −1 were calculated, in a supercell of 90 atoms whose images lie 10.9 Å apart. There, at one mean-value k-point, away from Γ, VASP relaxed eleven defect structures with PBEsol, and then, with r²SCAN, the best at each charge that the defect held. A relaxation stops, often at its first step in the second functional, once it is predicted to gain under 4 meV more in the first or 8 meV in the second, and that gain is counted. One that runs out of steps may have up to 50 meV left. The size correction (after Kumagai and Oba) uses a static permittivity of 6.4 to 7.6 by axis. Of three sites it is on the one that is lowest at a charge of +1, by 0.08 and 1.37 eV in PBEsol. Its other charges were started only there, and on another site its levels may differ. Of the five sites that O has, only three were calculated.", "Only the nearest neighbours are listed, so longer bonds may be left out.", "The remaining notes are on the crystal's structure and ground state.", "The gap in r²SCAN is typically 20 to 30% too narrow, by our tests."], "caution": "Some of these results are doubtful; see the notes after them.", "structure": {"cell": {"a": 12.346, "b": 7.152, "c": 10.892, "beta": 111.61}, "sites": [["Sr", "4c", 0.25, 0.25, 0], ["Sr", "8f", 0.0869, 0.2404, 0.4991], ["Si", "4e", 0, 0.8316, 0.25], ["Si", "8f", 0.1239, 0.4579, 0.2463], ["O", "4e", 0, 0.3686, 0.25], ["O", "8f", 0.0472, 0.0654, 0.8892], ["O", "8f", 0.1067, 0.3105, 0.7482], ["O", "8f", 0.127, 0.4079, 0.105], ["O", "8f", 0.2224, 0.4059, 0.3846]], "relaxed_in": "r²SCAN", "starting_structure": "a measured one from the Crystallography Open Database"}, "values": {"host_band_gap_eV": 6.42, "stable_charges": [1, -1], "transition_levels": [{"charges": "+1/-1", "above_valence_band_eV": 5.02, "below_conduction_band_eV": 1.4}]}, "ground_state": {"method": "r²SCAN", "program": "our DFT code", "energy_above_hull_meV_per_atom": 0, "magnetic_order": "none"}, "notes_on_the_results": {"notes": ["VASP then ran HSE06 on three of the defect's structures and on the perfect cell, with the atoms held. Those are the states that were stable in r²SCAN or might become so, and the hybrid hasn't tested any other charge. The valence-band top is the perfect cell's highest level, moved by r²SCAN's step from its k-point to the true top, and the gap of 6.4 eV is HSE06's by our DFT code.", "As the Fermi level rises through the gap, the defect's charge goes from +1 to −1. (+1/−1) lies 5.02 eV above the valence-band top and 1.40 eV below the conduction-band bottom. It takes more than one electron at once (negative U), and there the charge 0 lies 0.53 eV higher.", "Counting from the valence-band top, the study from r²SCAN's energies, in the same gap, has (+1/−1) at 4.97 eV.", "At a charge of +1, it has 1 Si at 1.65 Å, where O had 1 Si at 1.59 Å. At a charge of −1, it has 3 Sr at 2.37 Å and 3 O at 2.65 to 2.75 Å, where O had 1 Si at 1.59 Å and 1 Sr at 2.46 Å (of which 1 Si is now 2.95 Å away), and lies 1.4 Å off the site.", "HSE06 often makes so wide a gap too narrow, by a few tenths of an eV or, in the widest, by over 2 eV, so levels may lie further from one edge or both than is given, and one just inside the true gap may be missed."]}, "run_times": {"this_property": ["Our DFT code, r²SCAN single point (30 atoms, 24 k-points): 13 s on 4 vCPUs (AMD EPYC).", "Our DFT code, HSE06 single point with band energies (30 atoms, 15 k-points, bands at 1 k-point): 87 s on 16 vCPUs (AMD EPYC).", "Our DFT code, r²SCAN single point with band energies (30 atoms, 48 k-points, bands at 4 k-points): 8 s on 16 vCPUs (AMD EPYC).", "Our DFT code, r²SCAN DFPT Γ-point phonons, permittivity and Born charges with their ground state (30 atoms, 24 k-points, further k-points of its own for the field's response): 66 s on 16 vCPUs (AMD EPYC).", "pydefect, finite-size charge corrections, 12 runs: 2 to 3 s each on 4 vCPUs, summing to 30 s.", "Its runs, timed or not, include those on the perfect crystal, and the semilocal search for the defect's structures."]}}